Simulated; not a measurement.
{"property": "binding energies and charge levels of a defect pair", "host": "4H-SiC", "formula": "SiC", "space_group": "P6_3mc", "defect": "Mg on a site of Si next to Ti on a site of Si", "symbol": "Mg_Si–Ti_Si", "method": "The defects' values and the gaps are calculated by DFT, and not measured. The main ones are the hybrid HSE06's, with r²SCAN's beside them where those were obtained. The program is the DFT code, a plane-wave PAW code, at 420 eV, with one mean-value k-point in each supercell. In every functional the cell is held at r²SCAN's lattice, and the host's sites and the distances between them are r²SCAN's. At each charge r²SCAN relaxed many starts in the small cell (sites, bonds made or broken, spins and random moves), and the best of those in the main cell. HSE06 then relaxed the best few at the charges that might be stable, with further starts where a carrier might settle on one atom. In the main cell the lowest states' energies add r²SCAN's change from that k-point to a 2×2×2 mesh. Charged cells have Kumagai and Oba's correction (Phys. Rev. B 89, 195205), by our own code, with the static permittivity. Band edges are the perfect crystal's in the same functional, a hybrid's from a coarse mesh plus r²SCAN's change to a fine one, and they aren't shifted to the measured gap. As a check of the size, r²SCAN's lowest structures were relaxed again in the large cell. There is no spin–orbit coupling, dispersion term or vibrational energy. Each run's spin is collinear and fixed. Open shells with no net spin were tried only on dangling bonds in a covalent crystal, or where some moments had turned over by themselves. Holes on separate anions were mostly tried only with parallel spins, so their net spin is undecided.", "known_error": "Against 60 measured levels of pairs, most of them in Si and none a deep one in an oxide, this method's HSE06 missed by 0.09 eV on average and by at most 0.42, so close levels or spins may be in the wrong order, and 14 of the 60 came out metastable or at or beyond a band's edge. Against 18 measured binding energies HSE06 missed by 0.21 eV on average and by at most 0.74, nearly always binding too strongly. Other functionals' values weren't checked against measurements. Levels in wide-gap oxides and nitrides are probably less sure, since they move with the share of exact exchange. The large cell moved about 95% of r²SCAN's levels and bindings by 0.09 eV or less, though it tends to move a layered host's further. Searching 61 defects again, with three times the random moves, found a lower state in HSE06 for 5 of them, by 0.2 to 0.5 eV, and at 7 of 183 stable charges.", "definitions": "The two parts are nearest neighbours of their kinds of site, and an interstitial lies beside its partner or on an atom beside it. A binding energy is the separate parts' energy less the pair's, so it's positive where they attract. At a fixed charge the parts share it in the cheapest way that their counted states allow, which may leave a hole (h⁺) or an electron (e⁻) to the crystal. At a given Fermi level each has its own stable charge, and electrons come and go at that level. A neutral defect is the lowest of its neutral state and its charged ones with their carriers given to the crystal, at the band's edge or self-trapped. Each charge has the lowest sites, shape and spin that were found for it, so a level may join states on unlike sites. Levels are thermodynamic. Stable charges, structures and unlabelled values are HSE06's. A level at or just beyond an edge is of a localised state, and may lie inside the real gap, above all where HSE06's is too narrow. Another functional's values are for the same charges, from its own valence band, and may lie outside its own gap. They're left out where no such state was obtained in it, or its lowest isn't counted. A state isn't counted if a carrier has over 30% of its weight spread on the far half of the atoms, so shallow, hydrogen-like levels are missing, and such a donor or acceptor shows as charged across the gap. Nor is one in which the host breaks down at an extreme charge, by joining its anions with more holes than the parts bring or by further atoms leaving their sites, though most that have a milder charge's shape do count, as do most pairs with v_O at +2. Such states weren't searched in full. A state's energy is its cell's less the perfect cell's, with its electrons exchanged at the valence band's top and no reservoir for its atoms. Its nearest atoms are in Å from its middle. An atom's moment is the spin in its share of the cell, which can be a neighbour's dangling bond's. A small v is a vacancy.", "notes_with_values_in_HSE06_unless_they_name_another_method": ["Some of these results are doubtful; see the notes after them."], "band_gap_eV": {"HSE06": 3.14, "r2SCAN": 2.6}, "binding_energies": {"at_fixed_charge": [{"reaction": "Mg_Si(+1) + Ti_Si(0) → Mg_Si–Ti_Si(+1)", "binding_eV": {"HSE06": -0.05, "r2SCAN": -0.07, "r2SCAN_in_the_large_cell": -0.06}}, {"reaction": "Mg_Si(0) + Ti_Si(0) → Mg_Si–Ti_Si(0)", "binding_eV": {"HSE06": 0.1, "r2SCAN": 0.08, "r2SCAN_in_the_large_cell": 0.11}}, {"reaction": "Mg_Si(-1) + Ti_Si(0) → Mg_Si–Ti_Si(-1)", "binding_eV": {"HSE06": 0.16, "r2SCAN": 0.13, "r2SCAN_in_the_large_cell": 0.17}}, {"reaction": "Mg_Si(-2) + Ti_Si(0) → Mg_Si–Ti_Si(-2)", "binding_eV": {"HSE06": 0.21, "r2SCAN": 0.19, "r2SCAN_in_the_large_cell": 0.21}}], "by_fermi_level_in_HSE06": [{"fermi_level": "the valence band's top", "reaction": "Mg_Si(+1) + Ti_Si(0) → Mg_Si–Ti_Si(+1)", "binding_eV": {"HSE06": -0.05}}, {"fermi_level": "mid-gap", "reaction": "Mg_Si(-2) + Ti_Si(0) → Mg_Si–Ti_Si(-2)", "binding_eV": {"HSE06": 0.21}}, {"fermi_level": "the conduction band's bottom", "reaction": "Mg_Si(-2) + Ti_Si(-1) → Mg_Si–Ti_Si(-2) + e⁻", "binding_eV": {"HSE06": 0.09}}], "between_neutral_defects_in_HSE06": {"binding_eV": {"HSE06": 0.1}, "with_their_carriers_in_the_crystal": []}}, "stable_charges_in_HSE06": [1, 0, -1, -2], "charge_transition_levels": [{"transition": "(+1/0)", "above_valence_band_eV": {"HSE06": 0.17, "r2SCAN": -0.13, "r2SCAN_in_the_large_cell": -0.1}, "below_conduction_band_in_HSE06_eV": 2.97}, {"transition": "(0/-1)", "above_valence_band_eV": {"HSE06": 0.63, "r2SCAN": 0.37, "r2SCAN_in_the_large_cell": 0.38}, "below_conduction_band_in_HSE06_eV": 2.51}, {"transition": "(-1/-2)", "above_valence_band_eV": {"HSE06": 1.1, "r2SCAN": 0.82, "r2SCAN_in_the_large_cell": 0.8}, "below_conduction_band_in_HSE06_eV": 2.04}], "parts_alone": {"Mg_Si": {"stable_charges_in_HSE06": [1, 0, -1, -2], "charge_transition_levels": [{"transition": "(+1/0)", "above_valence_band_eV": {"HSE06": 0.32, "r2SCAN": 0.02, "r2SCAN_in_the_large_cell": 0.07}, "below_conduction_band_in_HSE06_eV": 2.82}, {"transition": "(0/-1)", "above_valence_band_eV": {"HSE06": 0.69, "r2SCAN": 0.43, "r2SCAN_in_the_large_cell": 0.44}, "below_conduction_band_in_HSE06_eV": 2.45}, {"transition": "(-1/-2)", "above_valence_band_eV": {"HSE06": 1.15, "r2SCAN": 0.88, "r2SCAN_in_the_large_cell": 0.84}, "below_conduction_band_in_HSE06_eV": 1.99}]}, "Ti_Si": {"stable_charges_in_HSE06": [0, -1], "charge_transition_levels": [{"transition": "(0/-1)", "above_valence_band_eV": {"HSE06": 3.02, "r2SCAN": 2.75, "r2SCAN_in_the_large_cell": 2.72}, "below_conduction_band_in_HSE06_eV": 0.12}]}}, "states": [{"method": "HSE06, with r²SCAN's change to the finer mesh in its energy", "charge": 2, "stable_for_fermi_levels_eV": null, "net_spin_μB": 0, "structure": "One Mg lies on a 4-fold site of Si, with 4 C at 2.05 to 2.20 Å. One Ti lies on a 4-fold site of Si, with 4 C at 1.98 to 2.00 Å. Those two atoms are 3.11 Å apart.", "energy_eV": {"HSE06": -3143.65}, "of_which_Kumagai_Oba_correction_eV": 0.641}, {"method": "HSE06, with r²SCAN's change to the finer mesh in its energy", "charge": 1, "stable_for_fermi_levels_eV": [0.0, 0.17], "net_spin_μB": 3, "structure": "One Ti lies on a 4-fold site of Si, with 4 C at 1.98 to 2.01 Å. One Mg lies on a 4-fold site of Si, with 4 C at 2.11 to 2.13 Å. Those two atoms are 3.10 Å apart. Its largest moments, in μB, are 0.51 on C, 0.49 on C, 0.48 on C, 0.43 on C and 0.17 on Mg.", "energy_eV": {"HSE06": -3144.698}, "of_which_Kumagai_Oba_correction_eV": 0.205, "nearest_atoms": ["Ti -0.78 -0.45 1.26", "Mg 0.78 0.45 -1.26", "C 0.89 0.52 0.84", "C -0.76 -2.35 0.65", "C -2.41 0.52 0.65", "C -0.75 -0.43 3.28", "C 0.79 2.46 -1.92", "C 2.53 -0.55 -1.92", "C -0.98 -0.56 -1.90"], "next_state_found": {"method": "HSE06, with r²SCAN's change to the finer mesh in its energy", "higher_by_eV": {"HSE06": 0.1}, "net_spin_μB": 1, "structure": "One Ti lies on a 4-fold site of Si, with 4 C at 1.96 to 2.02 Å. One Mg lies on a 4-fold site of Si, with 4 C at 2.07 to 2.15 Å. Those two atoms are 3.10 Å apart. Its largest moments, in μB, are -0.52 on C, 0.49 on C, 0.48 on C and 0.18 on C. With opposed moments it may be a broken-symmetry stand-in, in which case the true spin state and the gaps to other spins may differ."}}, {"method": "HSE06, with r²SCAN's change to the finer mesh in its energy", "charge": 0, "stable_for_fermi_levels_eV": [0.17, 0.63], "net_spin_μB": 2, "structure": "One Ti lies on a 4-fold site of Si, with 4 C at 1.91 to 2.03 Å. One Mg lies on a 4-fold site of Si, with 4 C at 2.04 to 2.14 Å. Those two atoms are 3.07 Å apart. Its largest moments, in μB, are 0.49 on C, 0.43 on C, 0.34 on C and 0.11 on Mg.", "energy_eV": {"HSE06": -3144.528}, "of_which_Kumagai_Oba_correction_eV": 0, "nearest_atoms": ["Ti -0.77 1.33 -0.01", "Mg 0.77 -1.33 0.01", "C -0.94 -0.46 -0.68", "C -2.42 2.28 -0.62", "C 0.90 2.27 -0.63", "C -0.76 1.32 2.02", "C 2.54 -0.34 -0.65", "C 0.80 -1.35 2.14", "C 0.78 -3.36 -0.65"], "next_state_found": {"method": "HSE06, with r²SCAN's change to the finer mesh in its energy", "higher_by_eV": {"HSE06": 0.06}, "net_spin_μB": 0, "structure": "One Ti lies on a 4-fold site of Si, with 4 C at 1.94 to 2.03 Å. One Mg lies on a 4-fold site of Si, with 4 C at 2.06 to 2.15 Å. Those two atoms are 3.05 Å apart. Its largest moments, in μB, are 0.53 on C and -0.52 on C. With opposed moments it may be a broken-symmetry stand-in, in which case the true spin state and the gaps to other spins may differ."}}, {"method": "HSE06, with r²SCAN's change to the finer mesh in its energy", "charge": -1, "stable_for_fermi_levels_eV": [0.63, 1.1], "net_spin_μB": 1, "structure": "One Ti lies on a 4-fold site of Si, with 4 C at 1.92 to 2.03 Å. One Mg lies on a 4-fold site of Si, with 4 C at 2.07 to 2.18 Å. Those two atoms are 3.05 Å apart. Its largest moments, in μB, are 0.55 on C.", "energy_eV": {"HSE06": -3143.9}, "of_which_Kumagai_Oba_correction_eV": 0.117, "nearest_atoms": ["Ti -0.78 1.31 -0.03", "Mg 0.78 -1.31 0.03", "C -0.96 -0.47 -0.71", "C -2.44 2.27 -0.64", "C 0.88 2.27 -0.65", "C -0.78 1.31 2.01", "C 2.48 -0.37 -0.68", "C 0.76 -1.36 2.10", "C 0.75 -3.37 -0.69"], "next_state_found": {"method": "HSE06, with r²SCAN's change to the finer mesh in its energy", "higher_by_eV": {"HSE06": 0.06}, "net_spin_μB": 1, "structure": "One Ti lies on a 4-fold site of Si, with 4 C at 1.91 to 2.04 Å. One Mg lies on a 4-fold site of Si, with 4 C at 2.06 to 2.17 Å. Those two atoms are 3.02 Å apart. Its largest moments, in μB, are 0.53 on C."}}, {"method": "HSE06, with r²SCAN's change to the finer mesh in its energy", "charge": -2, "stable_for_fermi_levels_eV": [1.1, 3.14], "net_spin_μB": 0, "structure": "One Mg lies on a 4-fold site of Si, with 4 C at 2.08 to 2.09 Å. One Ti lies on a 4-fold site of Si, with 4 C at 1.90 to 2.04 Å. Those two atoms are 3.08 Å apart.", "energy_eV": {"HSE06": -3142.804}, "of_which_Kumagai_Oba_correction_eV": 0.539, "nearest_atoms": ["Mg 0.77 1.34 0.02", "Ti -0.77 -1.34 -0.02", "C 0.85 -0.63 -0.70", "C -0.77 -3.26 -0.63", "C -2.43 -0.38 -0.65", "C -0.76 -1.34 2.02", "C -0.94 2.30 -0.67", "C 2.48 2.30 -0.66", "C 0.77 1.32 2.11"], "next_state_found": {"method": "HSE06, with r²SCAN's change to the finer mesh in its energy", "higher_by_eV": {"HSE06": 0.05}, "net_spin_μB": 0, "structure": "One Mg lies on a 4-fold site of Si, with 4 C at 2.07 to 2.10 Å. One Ti lies on a 4-fold site of Si, with 4 C at 1.92 to 2.02 Å. Those two atoms are 3.10 Å apart."}}, {"method": "HSE06, with r²SCAN's change to the finer mesh in its energy", "charge": -3, "stable_for_fermi_levels_eV": null, "net_spin_μB": 1, "structure": "One Mg lies on a 4-fold site of Si, with 4 C at 2.06 to 2.10 Å. One Ti lies on a 4-fold site of Si, with 4 C at 1.94 to 2.13 Å. Those two atoms are 3.03 Å apart. Its largest moments, in μB, are 0.79 on Ti.", "energy_eV": {"HSE06": -3138.852}, "of_which_Kumagai_Oba_correction_eV": 1.304}], "search": {"charges_tried": [-4, -3, -2, -1, 0, 1, 2], "r2SCAN_relaxations_in_the_small_cell": 382, "r2SCAN_relaxations_in_the_main_cell": 35, "HSE06_relaxations": 15}, "host_crystal": {"lattice": "relaxed in r²SCAN", "primitive_cell_Å": ["3.0775 0.0000 0.0000", "-1.5388 2.6652 0.0000", "0.0000 0.0000 10.0765"], "atoms_Å": ["Si 0.0000 0.0000 10.0762", "Si 0.0000 0.0000 5.0380", "Si 0.0000 1.7768 2.5194", "Si 1.5388 0.8884 7.5577", "C 0.0000 0.0000 1.8885", "C 0.0000 0.0000 6.9268", "C 0.0000 1.7768 4.4143", "C 1.5388 0.8884 9.4526"], "static_permittivity_in_r2SCAN_xx_yy_zz": [9.7, 9.7, 10.4], "supercells": {"small": {"atoms": 96, "nearest_image_Å": 10.7}, "main": {"atoms": 160, "nearest_image_Å": 12.3, "matrix": [[0, 4, 0], [2, -1, -1], [-5, -2, 0]], "k_point": [0.188, 0.145, 0.25]}, "large": {"atoms": 320, "nearest_image_Å": 15.9}}}, "notes_on_the_results": {"notes_with_values_in_HSE06_unless_they_name_another_method": ["Mg_Si–Ti_Si(+1) has another spin within 0.1 eV, so its spin is undecided.", "Mg_Si–Ti_Si(0) has another spin within 0.1 eV, so its spin is undecided."]}, "run_times": ["search of many r²SCAN relaxations, four at a time, in the small cell, 10 runs (96 atoms): 590 to 1,455 s each on 16 vCPUs (AMD EPYC).", "r²SCAN relaxation, in the main cell, 36 runs: 28 to 143 s each on 8 vCPUs (AMD EPYC).", "HSE06 band edges, in the primitive cell (8 atoms): 8 s on 32 vCPUs (AMD EPYC).", "r²SCAN band edges, in the primitive cell, 2 runs (8 atoms): 6 to 10 s each on 32 vCPUs (AMD EPYC).", "HSE06 relaxation, in the main cell, 16 runs: 5 to 12 s each on one H100.", "r²SCAN single point, in the main cell on 2×2×2 k-points, 34 runs: 34 to 186 s each on 16 vCPUs (AMD EPYC, Intel Xeon).", "r²SCAN single point, in the main cell, 15 runs: 22 to 58 s each on 8 vCPUs (AMD EPYC).", "r²SCAN relaxation, in the large cell: 31 s on 32 vCPUs (AMD EPYC).", "r²SCAN relaxation, in the large cell, 4 runs: 5 to 7 s each on one H100."]}